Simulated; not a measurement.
{"formula": "AuBe", "space_group": "P2_13", "property": "electric field gradients and quadrupole couplings", "method": {"name": "r²SCAN", "program": "dft", "known_error": "These runs use's own PAW data, which differ from the ground state's."}, "notes": ["The gradients are for atoms at rest. Vzz is the tensor's principal value of largest size. A coupling is the size of eQVzz/h, for the isotope's tabulated quadrupole moment Q (Stone, IAEA, INDC(NDS)-0833, 2021).", "Spin–orbit coupling is left out, which can move the gradients at and beside Au. In our tests it moved some heavy elements' by next to nothing, and Bi's in Bi₂Se₃ by over half."], "caution": "Some of these results are doubtful; see the notes after them.", "values": {"sites": {"Au": {"Vzz_1e21_V_per_m2": -4.78, "asymmetry": 0.0, "Vzz_axis": "along ⟨111⟩ (towards a neighbouring Be)", "isotope": "197Au", "quadrupole_coupling_size_MHz": 63.2, "highest_NQR_line_MHz": 31.6}, "Be": {"Vzz_1e21_V_per_m2": -0.14, "asymmetry": 0.0, "isotope": "9Be", "quadrupole_coupling_size_MHz": 0.174, "highest_NQR_line_MHz": 0.087}}}, "structure": {"cell": {"a": 4.687}, "sites": [["Au", "4a", 0.0956, 0.0956, 0.0956], ["Be", "4a", 0.4039, 0.4039, 0.4039]], "relaxed_in": "r²SCAN", "starting_structure": "a measured one from the Crystallography Open Database"}, "ground_state": {"method": "r²SCAN", "program": "dft", "energy_above_hull_meV_per_atom": 0, "magnetic_order": "none"}, "notes_on_the_results": {"notes": ["Among the atoms of Au, Vzz lies along 4 different directions.", "By Löwdin's projections in the DFT code, Au's d orbitals hold 9.49 electrons, and dxy + dx²−y² − (dxz + dyz)/2 − dz² is +0.03, with z along the axis of Vzz. These counts move charge from anions to cations, so they compare only between sites with like neighbours, and to about 0.03 electron. A positive imbalance makes Vzz more positive, but uneven p orbitals, which aren't counted, often outweigh it.", "The gradient at Au is less sure than the known error says. Those of linear gold(I) were 11 to 38% too small, and those of square-planar gold(III) up to 1.9 mm/s off, most of all where the measured one is near zero.", "At Be, a coarser mesh of k-points may change the gradient by up to a quarter, or by 0.04 × 10²¹ V/m² where it is small.", "The remaining notes are on the crystal's structure and ground state.", "Learned potentials relaxed some other structures of this formula and put them higher, and DFT didn't calculate them, so one may still be lower."]}, "run_times": {"this_property": ["r²SCAN single point with electric field gradients (8 atoms, 4,000 k-points): 52 s on 4 vCPUs (Intel Xeon).", "r²SCAN single point with electric field gradients on a coarser k-mesh as a check (8 atoms, 2,000 k-points): 36 s on 4 vCPUs (Intel Xeon).", "r²SCAN single point (8 atoms, 864 k-points): 11 s on 4 vCPUs (AMD EPYC).", "Together these used 6.6 vCPU-minutes."]}}